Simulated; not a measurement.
{"formula": "MnCo", "space_group": "Pmm2", "property": "plasma frequency and Fermi velocity", "method": {"name": "r²SCAN", "program": "The DFT code and BoltzTraP2 26.3.1", "known_error": "In our tests on 28 metals, its plasma frequencies missed the measured ones by 13% in the median and were mostly too high, most of all in the magnets Fe and FeSn, at 1.7 and 2.6 times the measured."}, "notes": ["BoltzTraP2 interpolated the bands from 833 irreducible k-points. The sums over the Fermi surface are at 300 K, without spin–orbit coupling. The plasma frequency is Drude's, unscreened. All electrons are taken to have one mean free path λ, which isn't calculated. Correlations that make electrons heavier are left out.", "These are the figures of the magnetic order that is given, and can change much with that order.", "The remaining notes are on the crystal's structure and ground state.", "r²SCAN puts the magnetic metals Cr, Fe and Co too low in energy beside many of their compounds, so one that has been made can seem unstable, most of all where that element is among its competing phases.", "r²SCAN can give a metal moments that are too large, or that the real one lacks, and can choose the wrong order.", "r²SCAN's large moments on Mn made several metals' volumes over 5% too large in our tests."], "caution": "The crystal's structure or ground state is in some doubt; see the notes after the results.", "values": {"plasma_frequency_eV": 3.39, "rms_fermi_velocity_1e5_m_per_s": 3.03, "resistivity_times_mean_free_path_1e-16_ohm_m2": 14.5, "lowest_plasma_frequency_eV": 3.06, "highest_plasma_frequency_eV": 3.66, "resistivity_times_mean_free_path_along_best_axis_1e-16_ohm_m2": 12.7, "resistivity_times_mean_free_path_along_worst_axis_1e-16_ohm_m2": 17.7, "spin_polarisation_of_current_percent": 11}, "structure": {"cell": {"a": 4.131, "b": 5.015, "c": 4.795}, "sites": [["Mn", "1a", 0, 0, 0], ["Mn", "1b", 0, 0.5, 0.0287], ["Mn", "2g", 0, 0.2489, 0.5168], ["Co", "1c", 0.5, 0, 0.2915], ["Co", "1d", 0.5, 0.5, 0.3183], ["Co", "2h", 0.5, 0.267, 0.809]], "relaxed_in": "r²SCAN", "starting_structure": "a calculated one from the Open Quantum Materials Database"}, "ground_state": {"method": "r²SCAN", "program": "dft", "energy_above_hull_meV_per_atom": 294, "magnetic_order": "ferrimagnetic"}, "notes_on_the_results": {"notes": ["The plasma frequency is 3.66 eV along a, 3.42 along c and 3.06 along b, with a root mean square of 3.39.", "The resistivity times λ is 12.7 × 10⁻¹⁶ Ω m² along a, 13.9 along c and 17.7 along b, with a harmonic mean of 14.5.", "The mean plasma frequency is 2.52 eV for the majority spin and 2.26 eV for the minority spin, which add in squares. In these sums the two spins have 0.20 and 0.40 states per eV and atom, with root-mean-square velocities of 3.92 and 2.47 × 10⁵ m/s. With one relaxation time, the current's spin polarisation is 11%, in favour of the majority spin.", "The remaining notes are on the crystal's structure and ground state.", "The crystal's relaxation began in space group P-6m2 with 2 atoms in the primitive cell, and didn't keep that symmetry.", "Another structure of this formula, one from the Materials Project in space group Pm-3m, lies 223 meV per atom below the crystal."]}, "run_times": {"this_property": ["r²SCAN single point with band energies, 6 runs (8 atoms, 2,592 k-points, spin-polarised): from 46 s (bands at 140 k-points) to 64 s (bands at 416 k-points) on 16 vCPUs (AMD EPYC), summing to 5.6 min.", "BoltzTraP2, band interpolation and Boltzmann transport, 3 runs (8 atoms): from 8 s (14 bands, 140 irreducible k-points) to 12 s (15 bands, 833 irreducible k-points) on 4 vCPUs (AMD EPYC), summing to 29 s.", "Together these used 92 vCPU-minutes."]}}